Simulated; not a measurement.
{"series": "Ions by the loss of H from HfCp₃₋ₙHₙ, in the gas", "what_changes": "the number of Cp ligands that H replaces, n", "about": "These values are gathered from the members' own records, and the series may have further members that aren't given here. A pair of members is compared in the methods that have both. The methods disagree on it if two put it in opposite orders, each by more than any stated margin, and it's otherwise too close to tell if one is within that margin. Signs are counted likewise. A percentage is null where the mean size is within the margin. Agreement between methods doesn't show that they're right.", "quantities": [{"quantity": "the threshold at 0 K of dissociative attachment, with the electron on what is lost, in eV", "methods_and_checks": ["A threshold is the least energy that an electron has to bring for the parts at rest, with no barrier or resonance calculated, and a negative one means that the step gives out energy. Single points in PySCF, in a triple-zeta basis with diffuse functions (quadruple zeta for CCSD(T)), on ωB97X-D3(BJ) structures, with a shared spin–orbit shift and, unless the value is vertical, zero-point energy. A member may never have been made. Each ion has the lowest form that any start reached. Other isomers weren't searched for, and may lie lower. Thresholds of attachment aren't checked against measurements."], "members": [{"member": "e⁻ + HfCp2H → HfCp2 + H⁻", "note": "The singlet of HfCp2 lies too close to its triplet to be sure of its spin.", "ωB97M-V": 2.69, "PBE0-D3(BJ)": 2.64, "r²SCAN-D4": 2.59, "B2GP-PLYP-D3(BJ)": 2.82}, {"member": "e⁻ + HfCpH2 → HfCpH + H⁻", "note": "The methods disagree on the spin of HfCpH: the triplet is lower in r²SCAN-D4, by up to 0.05 eV. The relaxed HfCpH is taken as the singlet in every method. In ωB97M-V, HfCpH is a mixture of spins (⟨S²⟩ is 0.52, against 0.00 for a pure singlet), and no energy is corrected for that. Its own record has more doubts.", "ωB97M-V": 2.34, "PBE0-D3(BJ)": 2.47, "r²SCAN-D4": 2.47, "B2GP-PLYP-D3(BJ)": 2.59, "CCSD(T)": 2.4}, {"member": "e⁻ + HfH3 → HfH2 + H⁻", "note": "In ωB97M-V, HfH2 is a mixture of spins (⟨S²⟩ is 0.32, against 0.00 for a pure singlet), and no energy is corrected for that.", "ωB97M-V": 2.38, "PBE0-D3(BJ)": 2.53, "r²SCAN-D4": 2.51, "B2GP-PLYP-D3(BJ)": 2.65, "CCSD(T)": 2.4}], "agreement": {"margin": 0.05, "all methods": {"on_each_member's_sign": {"agree": 3, "disagree": 0}, "on_each_pair's_order": {"agree": 2, "disagree": 0, "too_close_to_tell": 1}}, "PBE0-D3(BJ) against ωB97M-V": {"on_each_member's_sign": {"agree": 3, "disagree": 0}, "on_each_pair's_order": {"agree": 2, "disagree": 0, "too_close_to_tell": 1}, "mean_difference": 0.0767, "mean_absolute_difference_as_percent_of_the_mean_size": 4.5, "mean_absolute_difference_in_changes_between_members_as_percent_of_their_mean_size": 57.1}, "r²SCAN-D4 against ωB97M-V": {"on_each_member's_sign": {"agree": 3, "disagree": 0}, "on_each_pair's_order": {"agree": 2, "disagree": 0, "too_close_to_tell": 1}, "mean_difference": 0.0533, "mean_absolute_difference_as_percent_of_the_mean_size": 4.9, "mean_absolute_difference_in_changes_between_members_as_percent_of_their_mean_size": 65.7}, "B2GP-PLYP-D3(BJ) against ωB97M-V": {"on_each_member's_sign": {"agree": 3, "disagree": 0}, "on_each_pair's_order": {"agree": 2, "disagree": 0, "too_close_to_tell": 1}, "mean_difference": 0.217, "mean_absolute_difference_as_percent_of_the_mean_size": 8.8, "mean_absolute_difference_in_changes_between_members_as_percent_of_their_mean_size": 40.0}, "CCSD(T) against ωB97M-V": {"on_each_member's_sign": {"agree": 2, "disagree": 0}, "on_each_pair's_order": {"agree": 0, "disagree": 0, "too_close_to_tell": 1}, "mean_difference": 0.04, "mean_absolute_difference_as_percent_of_the_mean_size": 1.7, "mean_absolute_difference_in_changes_between_members_as_percent_of_their_mean_size": null}}}, {"quantity": "the threshold at 0 K of dissociative ionisation, in eV", "methods_and_checks": ["A threshold is the least energy that an electron has to bring for the parts at rest, with no barrier or resonance calculated, and a negative one means that the step gives out energy. Single points in PySCF, in a triple-zeta basis with diffuse functions (quadruple zeta for CCSD(T)), on ωB97X-D3(BJ) structures, with a shared spin–orbit shift and, unless the value is vertical, zero-point energy. A member may never have been made. Each ion has the lowest form that any start reached. Other isomers weren't searched for, and may lie lower. The check that follows covers only the members that are marked as within it. On 16 measured thresholds of dissociative ionisation (of halomethanes, three hydrides and three carbonyls), ωB97M-V is off by a mean of 0.25 eV (2.1%), which passes the limit of 3% that was set beforehand, as do its trends."], "members": [{"member": "e⁻ + HfCp2H → HfCp2⁺ + H + 2 e⁻", "ωB97M-V": 8.68, "PBE0-D3(BJ)": 8.53, "r²SCAN-D4": 8.66, "B2GP-PLYP-D3(BJ)": 8.62}, {"member": "e⁻ + HfCpH2 → HfCpH⁺ + H + 2 e⁻", "ωB97M-V": 9.34, "PBE0-D3(BJ)": 9.15, "r²SCAN-D4": 9.27, "B2GP-PLYP-D3(BJ)": 9.23, "CCSD(T)": 9.37}, {"member": "e⁻ + HfH3 → HfH2⁺ + H + 2 e⁻", "ωB97M-V": 10.21, "PBE0-D3(BJ)": 10.14, "r²SCAN-D4": 10.27, "B2GP-PLYP-D3(BJ)": 10.12, "CCSD(T)": 10.21}], "agreement": {"margin": 0.05, "all methods": {"on_each_member's_sign": {"agree": 3, "disagree": 0}, "on_each_pair's_order": {"agree": 3, "disagree": 0}}, "PBE0-D3(BJ) against ωB97M-V": {"on_each_member's_sign": {"agree": 3, "disagree": 0}, "on_each_pair's_order": {"agree": 3, "disagree": 0}, "mean_difference": -0.137, "mean_absolute_difference_as_percent_of_the_mean_size": 1.5, "mean_absolute_difference_in_changes_between_members_as_percent_of_their_mean_size": 7.8}, "r²SCAN-D4 against ωB97M-V": {"on_each_member's_sign": {"agree": 3, "disagree": 0}, "on_each_pair's_order": {"agree": 3, "disagree": 0}, "mean_difference": -0.01, "mean_absolute_difference_as_percent_of_the_mean_size": 0.5, "mean_absolute_difference_in_changes_between_members_as_percent_of_their_mean_size": 8.5}, "B2GP-PLYP-D3(BJ) against ωB97M-V": {"on_each_member's_sign": {"agree": 3, "disagree": 0}, "on_each_pair's_order": {"agree": 3, "disagree": 0}, "mean_difference": -0.0867, "mean_absolute_difference_as_percent_of_the_mean_size": 0.9, "mean_absolute_difference_in_changes_between_members_as_percent_of_their_mean_size": 3.3}, "CCSD(T) against ωB97M-V": {"on_each_member's_sign": {"agree": 2, "disagree": 0}, "on_each_pair's_order": {"agree": 1, "disagree": 0}, "mean_difference": 0.015, "mean_absolute_difference_as_percent_of_the_mean_size": 0.2, "mean_absolute_difference_in_changes_between_members_as_percent_of_their_mean_size": 3.4}}}, {"quantity": "the threshold at 0 K of dissociative attachment, with the electron on what remains, in eV", "methods_and_checks": ["A threshold is the least energy that an electron has to bring for the parts at rest, with no barrier or resonance calculated, and a negative one means that the step gives out energy. Single points in PySCF, in a triple-zeta basis with diffuse functions (quadruple zeta for CCSD(T)), on ωB97X-D3(BJ) structures, with a shared spin–orbit shift and, unless the value is vertical, zero-point energy. A member may never have been made. Each ion has the lowest form that any start reached. Other isomers weren't searched for, and may lie lower. Thresholds of attachment aren't checked against measurements."], "members": [{"member": "e⁻ + HfCp2H → HfCp2⁻ + H", "ωB97M-V": 3.36, "PBE0-D3(BJ)": 2.93, "r²SCAN-D4": 2.9, "B2GP-PLYP-D3(BJ)": 3.14}, {"member": "e⁻ + HfCpH2 → HfCpH⁻ + H", "note": "In the reference determinant of B2GP-PLYP-D3(BJ), HfCpH⁻ is a mixture of spins (⟨S²⟩ is 1.12, against 0.75 for a pure doublet), which makes B2GP-PLYP-D3(BJ) less sure.", "ωB97M-V": 2.8, "PBE0-D3(BJ)": 2.7, "r²SCAN-D4": 2.71, "B2GP-PLYP-D3(BJ)": 2.79, "CCSD(T)": 2.61}, {"member": "e⁻ + HfH3 → HfH2⁻ + H", "note": "In the reference determinant of B2GP-PLYP-D3(BJ), HfH2⁻ is a mixture of spins (⟨S²⟩ is 1.10, against 0.75 for a pure doublet), which makes B2GP-PLYP-D3(BJ) less sure.", "ωB97M-V": 2.61, "PBE0-D3(BJ)": 2.53, "r²SCAN-D4": 2.57, "B2GP-PLYP-D3(BJ)": 2.65, "CCSD(T)": 2.45}], "agreement": {"margin": 0.05, "all methods": {"on_each_member's_sign": {"agree": 3, "disagree": 0}, "on_each_pair's_order": {"agree": 3, "disagree": 0}}, "PBE0-D3(BJ) against ωB97M-V": {"on_each_member's_sign": {"agree": 3, "disagree": 0}, "on_each_pair's_order": {"agree": 3, "disagree": 0}, "mean_difference": -0.203, "mean_absolute_difference_as_percent_of_the_mean_size": 7.0, "mean_absolute_difference_in_changes_between_members_as_percent_of_their_mean_size": 46.7}, "r²SCAN-D4 against ωB97M-V": {"on_each_member's_sign": {"agree": 3, "disagree": 0}, "on_each_pair's_order": {"agree": 3, "disagree": 0}, "mean_difference": -0.197, "mean_absolute_difference_as_percent_of_the_mean_size": 6.7, "mean_absolute_difference_in_changes_between_members_as_percent_of_their_mean_size": 56.0}, "B2GP-PLYP-D3(BJ) against ωB97M-V": {"on_each_member's_sign": {"agree": 3, "disagree": 0}, "on_each_pair's_order": {"agree": 3, "disagree": 0}, "mean_difference": -0.0633, "mean_absolute_difference_as_percent_of_the_mean_size": 3.1, "mean_absolute_difference_in_changes_between_members_as_percent_of_their_mean_size": 34.7}, "CCSD(T) against ωB97M-V": {"on_each_member's_sign": {"agree": 2, "disagree": 0}, "on_each_pair's_order": {"agree": 1, "disagree": 0}, "mean_difference": -0.175, "mean_absolute_difference_as_percent_of_the_mean_size": 6.5, "mean_absolute_difference_in_changes_between_members_as_percent_of_their_mean_size": 15.8}}}]}